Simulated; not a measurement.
{"formula": "Sr5(BO3)3Cl", "space_group": "C222_1", "property": "piezoelectric response", "method": {"name": "r²SCAN, from the Berry phases and stresses of strained cells, the Born charges and the vibrations at Γ, at 0 K", "program": "dft", "known_error": "In our tests of r²SCAN on three crystals like wurtzite, d₃₃ was 2 to 20% from the measured one, and a soft crystal's coefficients, or those whose electrons' and atoms' parts largely cancel, can be much further off."}, "notes": ["The coefficients are the independent ones of one domain, in Voigt's notation, with x along a and y in the plane of a and b. e is for a held strain, and d for a free crystal. Both change sign in the inverted crystal.", "The remaining notes are on the crystal's structure and ground state.", "The gap in r²SCAN is typically 20 to 30% too narrow, by our tests."], "caution": "Some of these results are doubtful; see the notes after them.", "structure": {"cell": {"a": 10.015, "b": 14.205, "c": 7.429}, "sites": [["Sr", "4a", 0.2391, 0, 0], ["Sr", "4b", 0, 0.3655, 0.25], ["Sr", "4b", 0, 0.6378, 0.25], ["Sr", "8c", 0.1333, 0.1284, 0.5633], ["B", "4a", 0.6298, 0, 0], ["B", "8c", 0.1971, 0.212, 0.971], ["O", "4a", 0.4909, 0, 0], ["O", "8c", 0.1178, 0.1471, 0.8852], ["O", "8c", 0.1459, 0.2994, 0.0135], ["O", "8c", 0.1703, 0.3097, 0.5105], ["O", "8c", 0.1957, 0.4997, 0.1624], ["Cl", "4b", 0, 0.0528, 0.25]], "relaxed_in": "r²SCAN", "starting_structure": "a measured one from the Crystallography Open Database"}, "values": {"largest_longitudinal_e_C_per_m2": 0.2, "largest_longitudinal_d_pC_per_N": null, "largest_shear_d_pC_per_N": null, "size_of_hydrostatic_d_pC_per_N": 0.0, "largest_longitudinal_g_mV_m_per_N": null, "largest_thickness_coupling_k2_percent": 0.4, "largest_shear_thickness_coupling_k2_percent": null, "largest_clamped_film_e31f_C_per_m2": 0.64, "largest_harvesting_figure_GPa": 4.5, "e_C_per_m2": {"e14": -0.05, "e25": -0.56, "e36": 0.09}, "d_pC_per_N": null, "elastic_constants_GPa": {"C11": 171, "C12": 47.6, "C13": 59.4, "C22": 110, "C23": 55.4, "C33": 126, "C44": 28.0, "C55": 17.6, "C66": 31.2}}, "ground_state": {"method": "r²SCAN", "program": "dft", "energy_above_hull_meV_per_atom": 0, "magnetic_order": "none"}, "notes_on_the_results": {"notes": ["Strain coefficients, for a free crystal, as calculated but too unsure to count: d₁₄ = −1.9, d₂₅ = −32.1 and d₃₆ = 2.9 pC/N.", "The longitudinal e is largest in size along (x, y, z) = (0.58, 0.58, 0.58), at −0.20 C/m². Of that, +0.07 comes from the electrons with the atoms held, and −0.27 from the atoms' shifts, to which the vibration at 66 cm⁻¹ (52% Sr and 44% O, by kinetic energy) gives −0.19.", "A plate's most nearly longitudinal thickness vibration has a coupling k² of up to 0.4%, with the plate's normal along (x, y, z) = (0.55, 0.58, 0.60). Along it, the static permittivity with the cell held is 9.6, and the stiffness against stretching is 115 GPa. A shear thickness vibration's k² is too unsure to count as a result, since a small error in the forces would change it by more than a quarter.", "In a film that its substrate holds in the plane, the transverse coefficient e₃₁,f, which is the charge on its faces for a stretch in the plane, is up to 0.64 C/m² in size, with the film's normal along (x, y, z) = (0.34, 0.84, 0.42). With that normal, e₃₁,f is +0.64 C/m² for a stretch along (x, y, z) = (0.72, 0.05, −0.69), against −0.27 for one across that. Of the +0.64, −0.09 comes from the electrons with the atoms held, and +0.73 from the atoms' shifts, to which the vibration at 66 cm⁻¹ (52% Sr and 44% O, by kinetic energy) gives +0.58. The harvesting figure e₃₁,f²/ε is up to 4.5 GPa, with the normal along (x, y, z) = (0.36, 0.82, 0.45), where the film's relative permittivity is 10.4.", "The strain coefficients d are too unsure to count one by one, since together they would change by more than a quarter with C₁₁, C₂₂, … C₆₆ each 1 GPa stiffer and the vibrations stiffer by their likely error. Most of that change comes from the vibrations, the lowest of which is at 66 cm⁻¹. So stiffened, the largest longitudinal d would be 4.3 pC/N, a plate's largest voltage coefficient g would be 50.2 mV m/N and the largest shear coefficient would be 23.3 pC/N. The crystal isn't polar, so an equal pressure on all sides gives no polarisation.", "Those oversensitive figures came out as follows: the shear k² 4.7%, the largest longitudinal d 6.0 pC/N, a plate's largest g 66.9 mV m/N and the largest shear coefficient 32.1 pC/N."]}, "run_times": {"this_property": ["r²SCAN DFPT Γ-point phonons, permittivity and Born charges with their ground state (36 atoms, 3×3×3 k-mesh, further k-points of its own for the field's response): 7.0 min on 16 vCPUs (Intel Xeon).", "r²SCAN single point with Berry-phase polarisation (36 atoms, 36 k-points): 29 s on 4 vCPUs (AMD EPYC).", "r²SCAN single point with Berry-phase polarisation, 6 runs (36 atoms, 36 k-points): 12 to 16 s each on 16 vCPUs (AMD EPYC), summing to 82 s.", "Together these used 2.3 vCPU-hours."]}}